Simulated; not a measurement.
{"formula": "MnP2S8", "space_group": "P-1", "property": "effective masses", "method": {"name": "r²SCAN+rVV10 without spin–orbit coupling or phonons, as the bare bands' conductivity masses, averaged over each edge's carriers at 300 K", "program": "The DFT code and BoltzTraP2 26.3.1"}, "notes": ["A carrier's mass is the harmonic mean over directions.", "The distance to the next band is the least at one k-point, among the states within 0.1 eV of the edge.", "The moments are held in their order, which a real crystal may have lost at 300 K. Another order, even of nearly the same energy, can halve or double a heavy mass.", "The remaining notes are on the crystal's structure and ground state.", "Without a U, the gap in r²SCAN+rVV10 of a compound with moments on an open d shell can be several times too narrow.", "r²SCAN+rVV10 can choose the wrong magnetic order, or give one to a crystal that really has none."], "caution": "Some of these results are doubtful; see the notes after them.", "structure": {"cell": {"a": 5.628, "b": 6.019, "c": 7.242, "alpha": 96.81, "beta": 91.58, "gamma": 95.76}, "sites": [["Mn", "1a", 0, 0, 0], ["P", "2i", 0.4368, 0.1882, 0.2319], ["S", "2i", 0.2035, 0.7962, 0.7539], ["S", "2i", 0.2331, 0.8913, 0.2405], ["S", "2i", 0.2807, 0.3138, 0.0144], ["S", "2i", 0.3652, 0.3627, 0.4913]], "relaxed_in": "r²SCAN+rVV10", "starting_structure": "a calculated one from the Alexandria database"}, "values": {"electron_mass_mₑ": 7.4, "electron_masses_by_direction_mₑ": {"at 2° from [1−1−1]": 3.9, "along [110]": 8.2, "at 12° from [1−11]": 36}, "electron_mass_within_layers_mₑ": 5.8, "electron_density_of_states_mass_mₑ": 7.1, "effective_density_of_conduction_states_at_300_K_per_cm3": 4.7e+20, "distance_to_the_next_conduction_band_of_its_spin_eV": 0.41, "hole_mass_mₑ": 1.8, "hole_masses_by_direction_mₑ": {"at 23° from the normal to the bc plane": 1.2, "at 20° from [10−1]": 1.6, "at 12° from b": 7.2}, "hole_mass_within_layers_mₑ": 1.5, "hole_density_of_states_mass_mₑ": 3.6, "effective_density_of_valence_states_at_300_K_per_cm3": 1.7e+20, "distance_to_the_next_valence_band_of_its_spin_eV": 0.06}, "ground_state": {"method": "r²SCAN+rVV10", "program": "dft", "energy_above_hull_meV_per_atom": 61, "magnetic_order": "antiferromagnetic"}, "notes_on_the_results": {"notes": ["The magnetic cell is twice as large as the crystal's primitive cell. That folds the bands, so the next band can be the same one, brought from another wavevector.", "The remaining notes are on the crystal's structure and ground state.", "The crystal's relaxation began in space group C2/m with 11 atoms in the primitive cell, and didn't keep that symmetry."], "on_the_method": {"known_error": "We have no test on magnets or on bands as narrow as its electrons', whose masses depend strongly on the functional, and whose real carriers often hop as small polarons."}}, "run_times": {"this_property": ["r²SCAN+rVV10 single point with band energies, 5 runs (22 atoms, 96 k-points, spin-polarised): from 45 s (bands at 58 k-points) to 3.8 min (bands at 320 k-points) on 16 vCPUs (Intel Xeon), summing to 9.5 min.", "r²SCAN+rVV10 single point with band energies (22 atoms, 96 k-points, bands at 1 k-point, spin-polarised): 77 s on 4 vCPUs (Intel Xeon).", "BoltzTraP2, band interpolation and Boltzmann transport (22 atoms, 12 bands, 583 irreducible k-points): 9 s on 4 vCPUs (AMD EPYC).", "Together these used 2.6 vCPU-hours."]}}